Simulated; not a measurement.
{"formula": "Sc3Zn2Ga4", "space_group": "C2/m", "property": "electric field gradients and quadrupole couplings", "method": {"name": "r²SCAN", "program": "dft", "known_error": "In our tests on 74 crystals, 83 quadrupole couplings of various elements lay typically 10% from the measured ones, and within 25% four times in five, though small ones can be far off."}, "notes": ["The gradients are for atoms at rest. Vzz is the tensor's principal value of largest size. A coupling is the size of eQVzz/h, for the isotope's tabulated quadrupole moment Q (Stone, IAEA, INDC(NDS)-0833, 2021). A site's number counts its element's sites in the structure's order."], "caution": "Some of these results are doubtful; see the notes after them.", "values": {"sites": {"Sc1": {"Vzz_1e21_V_per_m2": -2.35, "asymmetry": 0.01, "isotope": "45Sc", "quadrupole_coupling_size_MHz": 12.5, "highest_NQR_line_MHz": 2.68}, "Sc2": {"Vzz_1e21_V_per_m2": -2.28, "asymmetry": 0.02, "isotope": "45Sc", "quadrupole_coupling_size_MHz": 12.2, "highest_NQR_line_MHz": 2.6}, "Zn": {"Vzz_1e21_V_per_m2": 4.88, "asymmetry": 0.04, "isotope": "67Zn", "quadrupole_coupling_size_MHz": 14.4, "highest_NQR_line_MHz": 4.32}, "Ga1": {"Vzz_1e21_V_per_m2": 6.63, "asymmetry": 0.44, "Vzz_axis": "at 89° to its shortest bond (to Zn)", "isotope": "69Ga", "quadrupole_coupling_size_MHz": 27.4, "highest_NQR_line_MHz": 14.1}, "Ga2": {"Vzz_1e21_V_per_m2": 4.83, "asymmetry": 0.57, "Vzz_axis": "at 90° to its shortest bond (to Zn)", "isotope": "69Ga", "quadrupole_coupling_size_MHz": 20.0, "highest_NQR_line_MHz": 10.5}}}, "structure": {"cell": {"a": 9.903, "b": 4.275, "c": 8.095, "beta": 114.45}, "sites": [["Sc", "2a", 0, 0, 0], ["Sc", "4i", 0.3352, 0, 0.3332], ["Zn", "4i", 0.3855, 0, 0.7176], ["Ga", "4i", 0.058, 0, 0.3885], ["Ga", "4i", 0.2778, 0, 0.9405]], "relaxed_in": "r²SCAN", "starting_structure": "a calculated one from the Alexandria database"}, "ground_state": {"method": "r²SCAN", "program": "dft", "energy_above_hull_meV_per_atom": 19, "magnetic_order": "none"}, "notes_on_the_results": {"notes": ["By Löwdin's projections, Ga1's p orbital along the axis of Vzz holds 0.89 electrons, and the two across it 1.00 each on average; Ga2's p orbital along the axis of Vzz holds 0.89 electrons, and the two across it 0.91 each on average. These counts move charge from anions to cations, so they compare only between sites with like neighbours, and to about 0.03 electron. In our tests an imbalance of under 0.2 electron followed the gradient poorly.", "At Sc1, Sc2 and Zn, a coarser mesh of k-points may change the gradient by up to a quarter, or by 0.04 × 10²¹ V/m² where it is small."]}, "run_times": {"this_property": ["r²SCAN single point with electric field gradients, 2 runs (9 atoms): 28 s (1,323 k-points) and 39 s (2,800 k-points) on 16 vCPUs (AMD EPYC).", "r²SCAN single point (9 atoms, 576 k-points): 17 s on 16 vCPUs (AMD EPYC).", "Together these used 22 vCPU-minutes."]}}